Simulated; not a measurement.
{"fragment": "CCCCC", "formula": "C5", "face": "Ru(0001)", "about": "Part of a survey of atoms and small clusters of C, B, Si and P, some with N or O, which a precursor or co-reactant might leave in the thermal atomic layer deposition of Ru on itself. The slab was cut from the crystal at rev-vdW-DF2's lattice (a = 2.711, c = 4.276 Å), and is 6.4 Å thick, with its lowest 50% of atoms held. In rev-vdW-DF2's tests of this slab with Cl, CO and an adatom, a finer k-mesh than the energies' moved an energy of adsorption by up to 0.01 eV (0.5%), a wider cell (where the site was the same) by 0.01 eV (0.6%), and more held layers by 0.07 eV (3.3%), where the percentages are of those energies' mean size.", "method": "Plane-wave PAW DFT. rev-vdW-DF2 made the structures and vibrations, from starts that learned potentials proposed, and r²SCAN+rVV10, optB88-vdW and RPBE are single points on those structures. optB88-vdW is close kin to rev-vdW-DF2, so their agreement shows little, and RPBE has no dispersion, so it binds large fragments too weakly. A star marks what is adsorbed. Each fragment is alone in its cell on a clean face, where a film that grows is crowded and rough. Energies are electronic, with no zero-point energy unless they say so. The slab is Ru64, with its lowest 32 atoms held, in a cell of 1.02 nm² by 22.5 Å, with a dipole correction. Its k-mesh is 2×2 shifted for structures and 3×3 shifted for energies, which are extrapolated from a Gaussian smearing of 0.2 eV. Each energy had a search for lower electronic states. rev-vdW-DF2's also tested for a magnet, and the other methods have spin only where it found one. Free molecules and solids were relaxed in rev-vdW-DF2 too, in cells and meshes of their own, and each method has one cutoff for them and the slab. Atoms count as bonded within 1.22 times the sum of their covalent radii plus 0.1 Å, and hollows of different stacking aren't told apart. Wavenumbers are with the slab held still, so by the reduced mass the stretch of a bond to one of its atoms is too low, by up to about half where that atom is much the lighter.", "search": "The learned potential PET-MAD relaxed 112 starts, which were made by docking it at random sites. It then tried 96 changes to the lowest. Another learned potential relaxed 144 more starts. DFT relaxed 5 of the proposed structures.", "known_errors": ["Against 9 binding energies of H, O and small molecules on Ru, Rh and Ir, derived from measurements, the mean absolute error was 0.33 eV (29% of the mean size) in rev-vdW-DF2, 0.49 (43%) in r²SCAN+rVV10, 0.33 (29%) in optB88-vdW and 0.29 (25%) in RPBE. In rev-vdW-DF2, all of them were too strong. RPBE's error is mostly that of NH₃ and two alkanes, which it binds too weakly or not at all. In rev-vdW-DF2, 7 differences between them of over 0.2 eV (0.61 on average) were 25% off, and 100% had the right sign. So rev-vdW-DF2 missed our pass mark (0.2 eV and 25%, with differences under 50% off and 85% right in sign). Trends between faces are barely tested. No measured case had a halogen, a precursor or a large ligand, or was on Mo or a compound.", "No measured case had B, Si, P, a bare cluster or a C–C scission, and the error in an energy of formation grows with each atom.", "A random 75 early fragments were searched again, about three times as hard and from another seed. In rev-vdW-DF2 that found a state over 0.1 eV lower (3% of a mean formation energy) in 6 of them, by at most 0.8 eV. The larger ones among them had had about 50 to 65 starts on PET-MAD, where later ones have 112."], "first_starts_that_became_something_else_on_PET-MAD": {"ring-C5*": 2}, "formation_energy_eV": {"reaction": "5 CH4(g) → CCCCC* + 10 H2(g)", "rev-vdW-DF2": 7.42, "r²SCAN+rVV10": 8.11, "optB88-vdW": 7.62, "RPBE": 9.05, "range": "1.63 eV, 20% of their mean size (0.69 eV without RPBE)", "signs": "agree"}, "formation_energy_per_atom_eV": {"rev-vdW-DF2": 1.48, "r²SCAN+rVV10": 1.62, "optB88-vdW": 1.52, "RPBE": 1.81}, "in_rev-vdW-DF2": {"bonded": "C to 3 Ru (×3); C to 1 Ru (×2)", "bonds_to_the_slab_Å": {"C1–Ru(s)": [2.08, 2.08, 2.12], "C2–Ru(s)": [2.15], "C3–Ru(s)": [2.13, 2.42, 2.43], "C4–Ru(s)": [2.15], "C5–Ru(s)": [2.07, 2.08, 2.12]}, "own_bonds_Å": {"C1–C2": 1.37, "C2–C3": 1.37, "C3–C4": 1.37, "C4–C5": 1.37}, "bader_charge_e": -1.38, "bader_charges_e": {"C1": -0.36, "C2": -0.24, "C3": -0.18, "C4": -0.24, "C5": -0.36}, "work_function_eV": {"clean": 5.3, "with_it": 5.23}, "d_band_centre_of_the_bonded_atoms_when_clean_eV": -1.46, "largest_move_of_a_slab_atom_Å": 0.15, "wavenumbers_cm-1": "184 187 236 253 363 391 400 413 425 452 456 718 1152 1426 1615", "poses_and_their_eV_above_it_on_the_structures_mesh": [["C to 3 Ru (×3); C to 1 Ru (×2)", 0.0], ["C to 3 Ru (×2); C to 2 Ru; C to 1 Ru (×2)", 0.1]], "structure_Å": "C1 0.00 0.00 1.39; C2 -1.28 0.15 1.85; C3 -2.64 0.21 1.68; C4 -3.99 0.16 1.86; C5 -5.27 -0.01 1.40; Ru(s) -1.30 -0.89 -0.02; Ru(s) 0.08 1.60 0.07; Ru(s) 1.44 -0.84 0.15; Ru(s) -3.96 -0.89 -0.02; Ru(s) -2.63 1.57 0.03; Ru(s) -5.34 1.60 0.08; Ru(s) -6.69 -0.84 0.14"}, "run_times": ["a search for a fragment's poses with the learned potential PET-MAD (69 atoms): 545 s on 16 vCPUs (Intel Xeon).", "relaxations with a learned potential, and not DFT (69 atoms): 13 s on one shared H100.", "rev-vdW-DF2 relaxation of a slab, 6 runs (64 to 69 atoms): 29 to 204 s each on 16 vCPUs (AMD EPYC, Intel Xeon).", "rev-vdW-DF2 single point on a slab, with a search for lower electronic states, 3 runs (64 to 69 atoms): 16 to 310 s each on 16 vCPUs (AMD EPYC).", "r²SCAN+rVV10 single point on a slab, with a search for lower electronic states, 2 runs (64 to 69 atoms): 130 to 133 s each on 16 vCPUs (AMD EPYC).", "optB88-vdW single point on a slab, with a search for lower electronic states, 2 runs (64 to 69 atoms): 32 to 55 s each on 16 vCPUs (AMD EPYC).", "RPBE single point on a slab, with a search for lower electronic states, 2 runs (64 to 69 atoms): 24 to 49 s each on 16 vCPUs (AMD EPYC).", "rev-vdW-DF2 force constants of an adsorbate by finite differences in the DFT code (69 atoms): 430 s on 16 vCPUs (AMD EPYC)."]}